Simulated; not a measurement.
{"formula": "Mo5Si3", "space_group": "I4/mcm", "property": "relaxed structure and ground state", "method": {"name": "PBE+D3", "program": "dft", "in_general": "The crystal is relaxed with density functional theory in a plane-wave PAW code, using PBE+D3, with spin. That is PBE, a GGA functional, with the D3(BJ) correction for dispersion forces. DFT starts from a learned potential's guess (PET-MAD or PET-OMat) where that lies near the starting structure, and from the starting structure too where the guess goes far. A few collinear magnetic orders are tried wherever a moment survives, and the relaxation keeps the starting symmetry unless such an order lowers it. All this is at 0 K, for perfectly ordered crystals, without zero-point energy, spin–orbit coupling or a Hubbard U."}, "values": {"volume_Å3_per_atom": 13.98, "density_g_per_cm3": 8.38, "formation_energy_eV_per_atom": -0.479, "band_gap_eV": 0.0, "magnetic_order": "none"}, "structure": {"cell": {"a": 9.59, "c": 4.863}, "sites": [["Mo", "4b", 0, 0.5, 0.25], ["Mo", "16k", 0.0767, 0.224, 0], ["Si", "4a", 0, 0, 0.25], ["Si", "8h", 0.1675, 0.6675, 0]], "relaxed_in": "PBE+D3", "starting_structure": "a measured one from the Crystallography Open Database", "before_relaxation": {"space_group": "I4/mcm", "cell": {"a": 9.62, "c": 4.9}, "sites": [["Mo", "4b", 0, 0.5, 0.25], ["Mo", "16k", 0.074, 0.223, 0], ["Si", "4a", 0, 0, 0.25], ["Si", "8h", 0.17, 0.67, 0]]}}, "measured": ["Measured at an unlisted temperature: a = 9.620 Å and c = 4.900 Å (Acta Chemica Scandinavica 9, 1107, 1955; COD 1537674). The relaxed volume is 1.4% smaller. In the measured cell, the relaxed fractional coordinates put every atom within 0.04 Å of its measured place."], "notes_on_the_results": {"notes": ["Relaxed Mo₅Si₃: space group I4/mcm, 16 atoms in the primitive cell, 13.98 Å³ per atom, 8.38 g/cm³", "Neighbours: Mo1 has 10 Mo (2 at 2.43 and 8 at 3.00 Å) and 4 Si at 2.58 Å. Mo2 has 6 Si at 2.51 to 2.78 Å and 9 Mo at 2.70 to 3.21 Å. Si1 has 2 Si at 2.43 Å and 8 Mo at 2.58 Å. Si2 has 10 Mo at 2.51 to 2.78 Å.", "Formation energy: −0.479 eV per atom, from bcc Mo (space group Im-3m) and Si (space group Fd-3m).", "Magnetism: no moments. No lower state came from starting with parallel spins.", "Band gap (PBE+D3): none, so it is a metal. The density of states at the Fermi level, averaged over about 0.1 eV, is 0.53 per eV per atom."]}, "run_times": {"this_calculation": ["The learned potential PET-MAD, first guess at the structure, which DFT may not use (16 atoms): 11 s on 4 vCPUs (AMD EPYC).", "PBE+D3 single point, 5 runs (16 atoms): from 6 s (160 k-points, light settings) to 12 s (384 k-points) on 4 vCPUs (AMD EPYC), summing to 43 s.", "PBE+D3 relaxation (16 atoms, 160 k-points, 5 steps): 16 s on 4 vCPUs (AMD EPYC).", "PBE+D3 relaxation (16 atoms, 384 k-points, 4 steps): 8 s on 16 vCPUs (AMD EPYC).", "PBE+D3 single point with band energies (16 atoms, 192 k-points, bands at 129 k-points): 12 s on 16 vCPUs (AMD EPYC).", "s-dftd3, D3 dispersion energies at several volumes (16 atoms): 1 s on 4 vCPUs (AMD EPYC).", "Together these used 10 vCPU-minutes."]}}